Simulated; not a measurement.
{"formula": "V2Co3Ni", "space_group": "Cmmm", "property": "a calculation that gave no result", "of": {"calculation": "magnetocrystalline anisotropy", "settings": {"functional": "r2SCAN", "self-consistent": false}}, "method": {"name": "magnetocrystalline anisotropy, for the crystal as relaxed in r²SCAN", "program": "dft"}, "notes": ["The remaining notes are on the crystal's structure and ground state.", "r²SCAN puts the magnetic metals Cr, Fe and Co too low in energy beside many of their compounds, so one that has been made can seem unstable, most of all where that element is among its competing phases.", "r²SCAN can give a metal moments that are too large, or that the real one lacks, and can choose the wrong order."], "structure": {"cell": {"a": 3.634, "b": 10.997, "c": 3.339}, "sites": [["V", "4i", 0, 0.3416, 0], ["Co", "2c", 0.5, 0, 0.5], ["Co", "4j", 0, 0.1649, 0.5], ["Ni", "2a", 0, 0, 0]], "relaxed_in": "r²SCAN", "starting_structure": "a calculated one from the Alexandria database"}, "ground_state": {"method": "r²SCAN", "program": "dft", "energy_above_hull_meV_per_atom": 89, "magnetic_order": "antiferromagnetic"}, "notes_on_the_results": {"notes": ["The anisotropy is not settled, since spin–orbit coupling cants the spins or mixes the levels too strongly for second variation to hold. Second variation gives K = 10.53 MJ/m³, which isn't given as a value. Spin–orbit coupling is added to the collinear state by second variation. In r²SCAN the spin moments within atomic spheres are Co1 ±0.64, Co2 ±1.23 μB. The finest k-mesh has 8,640 points, with 83 empty bands and a smearing of 0.1 eV."]}, "run_times": {"this_calculation": ["r²SCAN single point with force-theorem magnetic anisotropy, 2 runs (12 atoms, 320 k-points, spin-polarised): 62 s and 3.8 min (2,560-point k-mesh for the non-self-consistent bands) on 16 vCPUs (AMD EPYC).", "r²SCAN single point with force-theorem magnetic anisotropy (12 atoms, 320 k-points, 8,640-point k-mesh for the non-self-consistent bands, spin-polarised): 6.5 min on 32 vCPUs (AMD EPYC).", "pymatgen, Ewald sums of magnetic dipoles: 1 s on 4 vCPUs (AMD EPYC).", "Together these used 4.7 vCPU-hours."]}}